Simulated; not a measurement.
{"formula": "Na8SiSb4", "space_group": "Fd-3m", "property": "relaxed structure and formation energy", "method": {"name": "r²SCAN+rVV10", "program": "dft"}, "notes": ["A learned potential took the relaxation's first steps, and DFT finished it. No distortion of lower symmetry was looked for, except any that an order of spins or orbitals brings, so the crystal may be unstable against one.", "The values with spin–orbit coupling rest on a further run, with no atom moved. All the others leave it out.", "The hull is built from a list of measured and predicted phases of these elements, in the same method. Most of those were relaxed by a learned potential and then loosely by DFT, which in a few left the potential's cell as it was.", "A label such as Na1 counts that element's sites, in the structure's order.", "The formation energy is relative to bcc Na, diamond Si and rhombohedral Sb.", "Our list of phases has no other structure of this formula, so none was compared.", "With spin–orbit coupling a gap in r²SCAN+rVV10 is usually too narrow, so it needn't be nearer the real one than the gap without."], "caution": "Some of these results are doubtful; see the notes after them.", "structure": {"origin_choice": 2, "cell": {"a": 14.468}, "sites": [["Na", "16c", 0, 0, 0], ["Na", "48f", 0.3976, 0.125, 0.125], ["Si", "8a", 0.125, 0.125, 0.125], ["Sb", "32e", 0.2306, 0.2306, 0.2306]], "relaxed_in": "r²SCAN+rVV10", "before_relaxation": {"source": "a guess, made by putting other elements into another crystal's structure, and relaxing or resizing it with learned potentials", "space_group": "Fd-3m", "origin_choice": 2, "cell": {"a": 14.508}, "sites": [["Na", "16c", 0, 0, 0], ["Na", "48f", 0.3967, 0.125, 0.125], ["Si", "8a", 0.125, 0.125, 0.125], ["Sb", "32e", 0.2302, 0.2302, 0.2302]]}}, "values": {"formation_energy_eV_per_atom": -0.477, "energy_above_hull_meV_per_atom": 3, "cohesive_energy_eV_per_atom": 2.4, "band_gap_eV": 0.39, "gap_is_direct": false, "least_direct_gap_eV": 0.42, "density_g_per_cm3": 3.07, "volume_Å3_per_atom": 29.12, "magnetic_order": "none", "formation_energy_with_spin_orbit_eV_per_atom": -0.477, "band_gap_with_spin_orbit_eV": 0.28, "least_direct_gap_with_spin_orbit_eV": 0.31, "dimensions_of_bonding": 3, "is_polar": false, "nearest_neighbours_Å": {"Si–Sb": 2.65, "Na–Si": 3.13, "Na–Sb": 3.19}, "neighbours": {"Na1": "2 Si at 3.13 Å, 6 Na at 3.33 Å and 6 Sb at 3.36 Å", "Na2": "4 Sb (2 at 3.19 and 2 at 3.24 Å) and 6 Na (2 at 3.33 and 4 at 3.65 Å)", "Si": "4 Sb at 2.65 Å and 4 Na at 3.13 Å", "Sb": "1 Si at 2.65 Å and 9 Na (3 at 3.19, 3 at 3.24 and 3 at 3.36 Å)"}, "lowest_mixture_of_other_formulas": [{"formula": "Na3Sb", "space_group": "P6_3/mmc", "share_of_atoms": 0.615, "formation_energy_eV_per_atom": -0.56, "structure_is_from": "the Materials Project"}, {"formula": "NaSb", "space_group": "P2_1/c", "share_of_atoms": 0.308, "formation_energy_eV_per_atom": -0.437, "structure_is_from": "the Materials Project"}, {"formula": "Si", "share_of_atoms": 0.077}], "energy_above_that_mixture_meV_per_atom": 3}, "notes_on_the_results": {"notes": ["With a gap as narrow as this crystal's, r²SCAN+rVV10 can put the wrong valley lowest, as it does in Ge.", "The relaxed crystal is itself among the listed phases, one built by analogy with a form of Na₈SnSb₄.", "No moments survive from a start with parallel spins.", "The band gap is indirect, from a point near k = (0.33, 0.33, 0) to Γ. At their nearest, the two edges' k-points lie 0.20 Å⁻¹ apart. The least direct gap lies at Γ. Here k is in the reciprocal axes of the conventional cell.", "Spin–orbit coupling changes the gap by at most a third, and on average narrows the direct gaps by under a third of the least one, so the bands are taken not to be inverted by it. Its band edges weren't searched for again with spin–orbit coupling, so its gap with that may be too wide.", "In r²SCAN+rVV10, a gap as narrow as this crystal's is often half the real one, or less."], "on_the_method": {"known_error": "On compounds with a large volume per atom in our tests, it missed measured formation enthalpies by 0.06 eV per atom and volumes by 1.7% on average. Its competing phases and elements may have used any of our builds. Put on one zero, their energies agreed within 0.13 meV per atom in nine of ten, but about one magnetic run in fifty ended in another state."}}, "run_times": {"relaxation_and_ground_state": ["The learned potential PET-MAD, first guess at the structure, which DFT may not use (26 atoms): 9 s on 4 vCPUs (AMD EPYC).", "r²SCAN+rVV10 single point, 2 runs (26 atoms, 16 k-points): 14 s and 15 s (spin-polarised) on 4 vCPUs (Intel Xeon).", "r²SCAN+rVV10 single point (26 atoms, 4×4×4 k-mesh): 8 s on 16 vCPUs (Intel Xeon).", "r²SCAN+rVV10 relaxation (26 atoms, 3×3×3 k-mesh, 4 steps): 11 s on 16 vCPUs (Intel Xeon).", "r²SCAN+rVV10 single point with band energies, 2 runs (26 atoms, 3×3×3 k-mesh): 9 s (bands at 21 k-points) and 10 s (bands at 9 k-points) on 16 vCPUs (Intel Xeon).", "r²SCAN+rVV10+SOC single point with band energies (26 atoms, 16 k-points, bands at 7 k-points): 27 s on 16 vCPUs (Intel Xeon).", "Together these used 20 vCPU-minutes."]}}